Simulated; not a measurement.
{"formula": "Hf4CuP", "space_group": "P4/mcc", "property": "surface energy and work function", "of": {"face": "(1 0 0)", "termination": "half a plane of Cu, with Hf at 1.02 Å beneath it as cut"}, "method": {"name": "r²SCAN on a slab", "program": "dft", "known_error": "In our r²SCAN tests, work functions were 0.2 eV too low on average and up to 0.7 (37 faces of 16 crystals), and five elements' mean surface energies within 21% of measurement; compounds' are untested."}, "notes": ["The surface stress is rough: in our test on one face of a metal, it went from 0.8 to 1.9 N/m with the mesh and the thickness.", "The cut leaves half of one plane on each side, and a face that ends in a whole plane can have very different values.", "The cut breaks 29.7 Hf–Hf (2.86 to 3.46 Å) and 23.8 Hf–Cu (2.77 Å) bonds per nm², for the two new faces together.", "The slab is bare and stoichiometric. A learned potential (PET-OMat) chose its cut and starting positions, from which r²SCAN relaxed it. A reconstruction may have been missed, and no other thickness was tried.", "The values leave out spin–orbit coupling."], "values": {"surface_energy_J_per_m2": 2.21, "work_function_eV": 3.8, "tensile_surface_stress_averaged_over_directions_N_per_m": 1.9, "outer_atoms_move_out_from_slab_middle_A": {"Cu": -0.07}}, "structure": {"cell": {"a": 6.44, "c": 5.225}, "sites": [["Hf", "8m", 0.159, 0.345, 0], ["Cu", "2a", 0, 0, 0.25], ["P", "2c", 0.5, 0.5, 0.25]], "relaxed_in": "r²SCAN", "starting_structure": "a calculated one from the Materials Project", "slab": {"atoms": 48, "thickness_A": 12.9, "surface_cell": {"a": 5.22, "b": 12.88, "gamma": 90.0}}}, "ground_state": {"method": "r²SCAN", "program": "dft", "energy_above_hull_meV_per_atom": 60, "magnetic_order": "none"}, "notes_on_the_results": {"notes": ["Another cut of this face gives 2.22 J/m², as the mean of its two sides."]}, "run_times": {"this_property": ["The learned potential PET-OMat, first guess at the structure, which DFT may not use (12 atoms): 7 s on 4 vCPUs (Intel Xeon).", "The learned potential PET-OMat, screening and relaxations of candidate slabs, 3 runs (at most 112 atoms): from 37 s (1 face) to 1.9 min (13 faces) on 16 vCPUs, summing to 3.3 min.", "r²SCAN relaxation in a fixed cell, 5 runs (cell with vacuum): from 40 s (24 atoms, 36 k-points, 5 steps) to 92 s (36 atoms, 30 k-points, 6 steps) on 16 vCPUs, summing to 5.3 min.", "r²SCAN single point, 10 runs: from 17 s (12 atoms, 1,053 k-points) to 2.3 min (48 atoms, 36 k-points, cell with vacuum) on 16 vCPUs, summing to 9.5 min.", "Together these used 4.8 vCPU-hours.", "These runs were for 5 cuts of its faces together."]}}